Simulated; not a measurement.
{"subject": "A step of wet etching: the Si–Si bond of Si(SiH₃)F₂–SiH₃, attacked in water by H₂O₂, as an oxidant, with 3 further water molecules", "context": "The cluster is a free molecule that stands for one site of silicon, with no lattice to hold it. The etchant is met in peroxide baths. Clusters and etchants are crossed systematically, so this needn't be a workable etch, and one step's rate isn't a film's etch rate.", "cluster_smiles": "F[Si:1](F)([SiH3])[SiH3:2]", "etchant_smiles": "[OH:3][OH:4]", "numbered_atoms": "1 is the centre, 2 leaves it, and 3 or an atom like it attacks, and parts from 4. Protons on N, O, S and halogens are free to move, so the names are of the starting forms.", "total_charge": 0, "method": {"search": "A learned potential (OrbMol-v2), with a correction for the solvent that we fitted to DFT, searched at random for the complexes, intermediates and saddles, with protons passing directly or by way of the other molecules. It kept only paths on which the named etchant breaks the named bond, though a water may bind the centre too, and which leave the cluster's other bonds whole. So an attack by another of the molecules, on another bond or on a capping group may be faster. Most of that search ran on a quicker network that we taught to copy the potential, which then refined the lowest. All structures are closed shells, so no path by way of radicals, or of the solid's own electrons and holes, was searched.", "structures_and_vibrations": "B3LYP-D4 in PySCF, in a C-PCM continuum of water with SMD's radii (but at least 2 Å for metals), then converged the lowest candidates, followed each saddle downhill to both its ends by relaxations in short steps, and gave the vibrations, by differences of its forces. Its basis is def2-SVP on H to F, and def2-TZVP on heavier atoms without the main groups' f functions, with diffuse functions on N, chalcogens and halogens. Every structure, vibration and energy here is from DFT or beyond. ", "energies": "Final energies are single points by PySCF, in the def2-TZVPD basis with density fitting, in SMD's continuum of water at 25 °C, with SMD18's radii for Br and I and at least 2 Å for each metal. Elements past Kr have def2's scalar-relativistic core potentials, and there is no other relativity, no spin–orbit coupling and no counterpoise correction. The second continuum is C-PCM, with 1.2 times the van der Waals radii (1.32 Å for H, and at least 2.4 Å for metals) and no surface tensions. The values in a vacuum are on the same structures. There most ions with two or more negative charges don't bind their last electrons, which only the basis holds in. CCSD(T) is a composite estimate of its basis limit in a vacuum, with ωB97M-V's solvation energy added: Hartree–Fock in quadruple zeta, MP2's correlation extrapolated from triple and quadruple zeta (both by PySCF), and Psi4's DLPNO-CCSD(T) less its local MP2 in triple zeta, with its normal cut-offs, but for a tight one on pairs and looser ones on triples. The bases are jun-cc-pV(n+d)Z for H, B to F and Al to Cl, cc-pwCVnZ for the d block, and aug-cc-pwCVnZ less its highest diffuse shell for the heavier p block, with core potentials from Cu on. The d block's outer cores and the heavier p block's d shells are correlated, and other cores are frozen. On 14 small reactions of ours, the local approximation was 0.014 eV (0.6% of their mean size) from canonical CCSD(T) on average, and at most 0.04 eV (3%), and bound every complex a little too weakly. ωB97M-V was repeated in def2-QZVPPD, as a check of the basis. Psi4 repeated ωB97M-V as a second code, with PCMSolver's IEF-PCM on the same spheres, in the median of five tilings. It began from PySCF's orbitals in a small basis, and took from PySCF SMD's surface tensions and any core potentials' integrals.", "charges_and_bond_orders": "Charges, Wiberg's bond orders (both in intrinsic atomic orbitals) and frontier levels are ωB97M-V's in SMD. Atoms are numbered by their lines in that point's own structure, and angles are in degrees.", "free_energies": "A free energy adds to each method's energy the zero-point and thermal terms of a rigid rotor and harmonic oscillator, with Grimme's free-rotor entropy for soft modes, at 1 mol/L. Each state is the lowest arrangement that was found for it, with no symmetry number or entropy of conformers, so values are for one bond. Changes of conformer and of hydrogen bonds, the moves of protons away from an intermediate's centre or within the reactants' and products' complexes, and a metal's uptake of water are all taken to be fast.", "barriers_and_rates": "The barrier is the largest rise in free energy along the path, from the separate reactants, their complex, or any intermediate that is reached before that rise's top. B3LYP-D4, with estimated thermal terms, judges which minima off the path are so reached. But where such a minimum seemed deep enough to raise the barrier, and its way in lay within about 30 kJ/mol of that top, ωB97M-V at 25 °C settles it for all methods. Every method's barrier is along the path that is lowest by ωB97M-V, which needn't be its own lowest. Rates are Eyring's, with no tunnelling or recrossing. The continuum is that of pure water at 25 °C at every temperature, which is a rough stand-in for a hot or concentrated bath, and its own entropy is counted in the energy. Bringing molecules together costs a gas's entropy here, so a barrier from the separate reactants probably grows too fast with temperature, by roughly 15 kJ/mol in 100 K, and these rates give no reliable activation energy."}, "known_errors": "These calculations missed their check against measurements, in every method. On 31 measured rates of molecules in water, ωB97M-V's barriers are 13 kJ/mol (17%) off on average, which is over a hundredfold in rate. It orders 49 of 53 clearly different pairs of molecules' rates rightly, but its differences are about as far off as the measured ones are large. Against 19 etch rates of Si, Ge and their compounds, each taken as one site's barrier, it's 27 kJ/mol (30%) off, and orders only 16 of 21 clear pairs rightly, so it doesn't predict selectivities. Its 22 activation energies are 30 kJ/mol (51%) too low on average. No molecule tested an oxidation, fluoride's attack on Si, or any bond of Si or Ge but Si–O, and nothing tested HfO₂, ZrO₂, a low-k film or any III–V compound but AlN. For Si–Si and Si–H bonds, ωB97M-V's barriers are 4 kJ/mol (5%) off on average against five etch rates of silicon, in baths with no oxidant. In our oxidations by peroxides, ωB97M-V is on average 14 kJ/mol (about 12% of the barrier) above CCSD(T) at 100 highest saddles whose O–O is over 1.7 Å, by up to 49, but on average level with it at 292 shorter ones. So a barrier with a long O–O is probably too high, and its choice between two mechanisms with unlike O–O lengths is unreliable. The products' complex is the lowest oxidised form that was found, which may lie further steps beyond the last saddle. In our own tests, three new searches in place of the one, with an earlier and less thorough way of following them up, moved 102 barriers by 4 kJ/mol (6%) on average, 13 of them by over 10, and by at most 26. Converging and vibrating the structures again in a triple-zeta basis on every atom moved 21 smaller cases' barriers by 1.2 kJ/mol (1.4%) on average, and by at most 4. The forces leave out the grid's response. Adding it, on a finer grid, moved 34 structures' free energies by 0.3 kJ/mol on average (0.4% of a typical barrier), and by at most 3.", "separate_reactants": {"about": "The zero of every level is the cluster alone at 1 mol/L, and the etchant together with its waters at 1 mol/L, each in the continuum.", "cluster": {"centre": "Si2", "centre's_charge": 1.17, "centre's_neighbours": [{"atoms": "Si2–Si5", "group": "SiH₃, which leaves", "length_ang": 2.356, "bond_order": 0.94, "charge": 0.35}, {"atoms": "Si2–F1", "group": "F", "length_ang": 1.63, "bond_order": 0.62, "charge": -0.58, "hydrogen_bonds_accepted": 0, "angle_from_the_leaving_atom": 108}, {"atoms": "Si2–F3", "group": "F", "length_ang": 1.63, "bond_order": 0.62, "charge": -0.58, "hydrogen_bonds_accepted": 0, "angle_from_the_leaving_atom": 108}, {"atoms": "Si2–Si4", "group": "SiH₃", "length_ang": 2.356, "bond_order": 0.94, "charge": 0.35, "angle_from_the_leaving_atom": 120}], "highest_filled_eV": -9.652, "lowest_empty_eV": 0.825}, "etchant_with_its_waters": {"molecules": "H₂O₂ + 3 H₂O", "highest_filled_eV": -10.452}}, "mechanism": "oxidation in several steps", "lowest_path_found": [{"point": "the reactants' complex", "molecules": "Si₃H₆F₂ + H₂O₂ + 3 H₂O", "free_energy_at_25_C_kJ_per_mol": {"ωB97M-V": 22.2, "PBE0-D3(BJ)": 26.9, "r²SCAN-D4": 22.2, "LC-ωPBE-D3(BJ)": 26.2, "CCSD(T)": 29.3, "ωB97M-V in C-PCM": 24.2}, "energy_without_thermal_terms_by_ωB97M-V_kJ_per_mol": -33.5, "centre": "Si2", "centre's_charge": 1.15, "centre's_neighbours": [{"atoms": "Si2–Si5", "group": "SiH₃, which leaves", "length_ang": 2.353, "bond_order": 0.94, "charge": 0.37}, {"atoms": "Si2–F1", "group": "F", "length_ang": 1.633, "bond_order": 0.61, "charge": -0.58, "hydrogen_bonds_accepted": 0, "angle_from_the_leaving_atom": 111}, {"atoms": "Si2–F3", "group": "F", "length_ang": 1.643, "bond_order": 0.59, "charge": -0.6, "hydrogen_bonds_accepted": 0, "angle_from_the_leaving_atom": 106}, {"atoms": "Si2–Si4", "group": "SiH₃", "length_ang": 2.355, "bond_order": 0.94, "charge": 0.35, "angle_from_the_leaving_atom": 122}]}, {"point": "saddle 1", "what": "Between the two ends of its descents, Si2–O7 forms and H24 moves from O7 to O10.", "unstable_mode_per_cm": "347i", "that_mode_mostly_changes": ["O7–H24", "O10–H24"], "free_energy_at_25_C_kJ_per_mol": {"ωB97M-V": 38.7, "PBE0-D3(BJ)": 37.4, "r²SCAN-D4": 25.6, "LC-ωPBE-D3(BJ)": 40.1, "CCSD(T)": 52.6, "ωB97M-V in C-PCM": 42.8}, "energy_without_thermal_terms_by_ωB97M-V_kJ_per_mol": -16.4, "centre": "Si2", "centre's_charge": 1.15, "centre's_neighbours": [{"atoms": "Si2–Si5", "group": "SiH₃, which leaves", "length_ang": 2.362, "bond_order": 0.91, "charge": 0.32}, {"atoms": "Si2–F1", "group": "F", "length_ang": 1.722, "bond_order": 0.47, "charge": -0.65, "hydrogen_bonds_accepted": 0, "angle_from_the_leaving_atom": 90}, {"atoms": "Si2–F3", "group": "F", "length_ang": 1.669, "bond_order": 0.56, "charge": -0.59, "hydrogen_bonds_accepted": 1, "angle_from_the_leaving_atom": 118}, {"atoms": "Si2–Si4", "group": "SiH₃", "length_ang": 2.357, "bond_order": 0.92, "charge": 0.33, "angle_from_the_leaving_atom": 126}, {"atoms": "Si2–O7", "group": "O(O)", "length_ang": 1.916, "bond_order": 0.42, "charge": -0.46, "hydrogen_bonds_accepted": 1, "angle_from_the_leaving_atom": 87}], "other_changing_bonds": [{"atoms": "O7–H24", "length_ang": 1.258, "bond_order": 0.37}, {"atoms": "O10–H24", "length_ang": 1.161, "bond_order": 0.47}]}, {"point": "intermediate 1", "what": "an adduct", "molecules": "Si₃H₇O₂F₂⁻ + H₃O⁺ + 2 H₂O", "free_energy_at_25_C_kJ_per_mol": {"ωB97M-V": 37.4, "PBE0-D3(BJ)": 37.5, "r²SCAN-D4": 26.1, "LC-ωPBE-D3(BJ)": 39.5, "CCSD(T)": 50.4, "ωB97M-V in C-PCM": 47.7}, "energy_without_thermal_terms_by_ωB97M-V_kJ_per_mol": -21.3, "centre": "Si2", "centre's_charge": 1.16, "centre's_neighbours": [{"atoms": "Si2–Si5", "group": "SiH₃, which leaves", "length_ang": 2.365, "bond_order": 0.89, "charge": 0.31}, {"atoms": "Si2–F1", "group": "F", "length_ang": 1.678, "bond_order": 0.56, "charge": -0.59, "hydrogen_bonds_accepted": 1, "angle_from_the_leaving_atom": 118}, {"atoms": "Si2–F3", "group": "F", "length_ang": 1.736, "bond_order": 0.46, "charge": -0.65, "hydrogen_bonds_accepted": 0, "angle_from_the_leaving_atom": 89}, {"atoms": "Si2–Si4", "group": "SiH₃", "length_ang": 2.356, "bond_order": 0.92, "charge": 0.32, "angle_from_the_leaving_atom": 127}, {"atoms": "Si2–O7", "group": "O(O)", "length_ang": 1.849, "bond_order": 0.47, "charge": -0.52, "hydrogen_bonds_accepted": 1, "angle_from_the_leaving_atom": 87}]}, {"point": "saddle 2", "what": "Between the two ends of its descents, Si5–O6 forms, Si2–Si5 breaks, O6–O7 breaks and H22 moves from O10 to O7.", "unstable_mode_per_cm": "272i", "that_mode_mostly_changes": ["O6–O7", "Si5–O6"], "free_energy_at_25_C_kJ_per_mol": {"ωB97M-V": 64.1, "PBE0-D3(BJ)": 53.1, "r²SCAN-D4": 22.5, "LC-ωPBE-D3(BJ)": 79.6, "CCSD(T)": 70.3, "ωB97M-V in C-PCM": 75.2}, "energy_without_thermal_terms_by_ωB97M-V_kJ_per_mol": 5.0, "centre": "Si2", "centre's_charge": 1.26, "centre's_neighbours": [{"atoms": "Si2–Si5", "group": "SiH₃, which leaves", "length_ang": 2.446, "bond_order": 0.72, "charge": 0.27}, {"atoms": "Si2–F1", "group": "F", "length_ang": 1.731, "bond_order": 0.46, "charge": -0.6, "hydrogen_bonds_accepted": 1, "angle_from_the_leaving_atom": 168}, {"atoms": "Si2–F3", "group": "F", "length_ang": 1.669, "bond_order": 0.55, "charge": -0.59, "hydrogen_bonds_accepted": 1, "angle_from_the_leaving_atom": 93}, {"atoms": "Si2–Si4", "group": "SiH₃", "length_ang": 2.366, "bond_order": 0.88, "charge": 0.29, "angle_from_the_leaving_atom": 98}, {"atoms": "Si2–O6", "group": "O(O)", "length_ang": 1.707, "bond_order": 0.69, "charge": -0.56, "hydrogen_bonds_accepted": 0, "angle_from_the_leaving_atom": 76}], "other_changing_bonds": [{"atoms": "Si5–O6", "length_ang": 2.618, "bond_order": 0.12}, {"atoms": "O6–O7", "length_ang": 1.573, "bond_order": 0.85}, {"atoms": "O7–H22", "length_ang": 1.583, "bond_order": 0.16}, {"atoms": "O10–H22", "length_ang": 1.022, "bond_order": 0.67}]}, {"point": "the products' complex", "molecules": "Si₃H₆OF₂ + 4 H₂O", "free_energy_at_25_C_kJ_per_mol": {"ωB97M-V": -528.1, "PBE0-D3(BJ)": -499.1, "r²SCAN-D4": -517.9, "LC-ωPBE-D3(BJ)": -514.7, "CCSD(T)": -531.7, "ωB97M-V in C-PCM": -530.1}, "energy_without_thermal_terms_by_ωB97M-V_kJ_per_mol": -588.0, "centre": "Si2", "centre's_charge": 1.63, "centre's_neighbours": [{"atoms": "Si2–Si5", "group": "SiH₃(O), which leaves", "length_ang": 3.159, "bond_order": 0, "charge": 1.03}, {"atoms": "Si2–F1", "group": "F", "length_ang": 1.623, "bond_order": 0.61, "charge": -0.59, "hydrogen_bonds_accepted": 0}, {"atoms": "Si2–F3", "group": "F", "length_ang": 1.613, "bond_order": 0.63, "charge": -0.58, "hydrogen_bonds_accepted": 0}, {"atoms": "Si2–Si4", "group": "SiH₃", "length_ang": 2.333, "bond_order": 0.92, "charge": 0.34}, {"atoms": "Si2–O6", "group": "O(Si)", "length_ang": 1.612, "bond_order": 0.77, "charge": -1.01, "hydrogen_bonds_accepted": 0}]}], "barrier": {"at_25_C_kJ_per_mol": {"ωB97M-V": 64.1, "PBE0-D3(BJ)": 53.1, "r²SCAN-D4": 26.1, "LC-ωPBE-D3(BJ)": 79.6, "CCSD(T)": 70.3, "ωB97M-V in C-PCM": 75.2}, "range_over_the_methods_kJ_per_mol": 53.5, "that_range_as_percent_of_ωB97M-V's_barrier": 84, "by_ωB97M-V_it_runs": "from the separate reactants to saddle 2", "its_parts_by_ωB97M-V_kJ_per_mol": {"energy_in_a_vacuum": -27.8, "the_continuum": 32.8, "zero_point_energy": 2.6, "thermal_enthalpy": -2.6, "minus_T_times_entropy": 59.1}, "the_same_rise_by_the_structures'_B3LYP-D4_kJ_per_mol": 59.2, "the_same_rise_in_repeats_kJ_per_mol": {"ωB97M-V/def2-QZVPPD": 67.0, "ωB97M-V by Psi4": 63.9}}, "rates": [{"celsius": 25, "barrier_by_ωB97M-V_kJ_per_mol": 64.1, "log10_of_the_rate_per_second_with_1_mol_per_L_of_etchant": {"ωB97M-V": 1.6, "PBE0-D3(BJ)": 3.5, "r²SCAN-D4": 8.2, "LC-ωPBE-D3(BJ)": -1.1, "CCSD(T)": 0.5, "ωB97M-V in C-PCM": -0.4}, "log10_of_the_dilute_rate_constant_from_the_separate_reactants_by_ωB97M-V_L_per_mol_s": 1.6}, {"celsius": 80, "barrier_by_ωB97M-V_kJ_per_mol": 75.3, "log10_of_the_rate_per_second_with_1_mol_per_L_of_etchant": {"ωB97M-V": 1.7, "PBE0-D3(BJ)": 3.4, "r²SCAN-D4": 7.4, "LC-ωPBE-D3(BJ)": -0.6, "CCSD(T)": 0.8, "ωB97M-V in C-PCM": 0.1}}], "net_reaction": {"about": "That bond's reaction with the neutral reagent, between separate molecules in the continuum with no explicit water, each at 1 mol/L but for water, which is pure. The path's own products may differ from these, as by taking up water. Against eight measured equilibria, ωB97M-V's net reactions are 28 kJ/mol (109%) too favourable for the four in which HF replaces a borate's OH, and 6 (47%) off on average for the rest.", "smiles": "F[Si](F)([SiH3])[SiH3] + OO >> F[Si](F)([SiH3])O[SiH3] + O", "free_energy_at_25_C_kJ_per_mol": {"ωB97M-V": -549.8, "PBE0-D3(BJ)": -523.6, "r²SCAN-D4": -539.0, "LC-ωPBE-D3(BJ)": -538.9, "CCSD(T)": -560.7, "ωB97M-V in C-PCM": -552.3}, "energy_without_thermal_terms_by_ωB97M-V_kJ_per_mol": -565.6}, "starts_in_the_search": 9336, "series": ["Si–SiH₃, with F or SiH₃ on the centre, in which what changes is the number of SiH₃ groups on the centre", "Si(SiH₃)–SiH₃, with H or F on the centre, in which what changes is the number of F groups on the centre", "Si(SiH₃)–SiH₃, with OH or F on the centre, in which what changes is the number of F groups on the centre", "MF₂ with two M′H₃ groups, one of which leaves, in which what changes is the elements M and M′", "Si(SiH₃)F₂–SiH₃ with each etchant"], "structures_ang": {"the separate cluster": ["F 0.910 0.989 1.767", "Si 0.670 0.075 0.439", "F 2.112 -0.649 0.212", "Si 0.292 1.518 -1.384", "Si -0.909 -1.588 0.980", "H 1.452 2.432 -1.536", "H -0.944 2.298 -1.127", "H 0.124 0.700 -2.611", "H -2.196 -0.929 1.316", "H -0.420 -2.374 2.141", "H -1.090 -2.474 -0.197"], "the reactants' complex": ["F -1.354 -1.130 1.643", "Si 0.208 -0.895 2.059", "F 0.076 -0.865 3.696", "Si 0.879 1.278 1.447", "Si 1.502 -2.793 1.548", "O -0.604 -1.719 -1.360", "O 0.479 -1.063 -0.675", "O -1.384 2.336 -1.846", "O 0.928 0.911 -2.393", "O -2.565 0.029 -0.820", "H 2.069 1.205 0.564", "H 1.232 2.050 2.667", "H -0.227 1.968 0.739", "H 0.762 -3.707 0.646", "H 1.826 -3.521 2.805", "H 2.772 -2.363 0.913", "H -1.377 -1.112 -1.171", "H 0.726 -0.324 -1.307", "H -1.845 2.779 -2.575", "H -1.256 3.022 -1.171", "H 0.153 1.501 -2.239", "H 1.705 1.448 -2.171", "H -2.504 0.079 0.147", "H -2.202 0.884 -1.146"], "saddle 1": ["F -2.260 1.138 -2.140", "Si -0.838 0.602 -1.331", "F -1.767 -0.046 -0.106", "Si -0.233 -0.902 -3.042", "Si -0.115 2.839 -1.107", "O 1.036 -1.308 -0.310", "O 0.728 0.107 -0.343", "O 0.359 -0.722 3.538", "O -0.848 -2.094 1.511", "O 1.328 0.956 1.842", "H 1.236 -0.982 -3.252", "H -0.839 -0.464 -4.331", "H -0.742 -2.276 -2.776", "H 1.159 3.044 -0.369", "H -1.174 3.641 -0.434", "H 0.063 3.398 -2.476", "H 0.396 -1.671 0.357", "H 2.296 1.007 1.914", "H 1.031 -1.273 3.970", "H -0.114 -1.326 2.915", "H -1.218 -2.990 1.522", "H -1.527 -1.525 1.104", "H 1.000 0.295 2.553", "H 1.045 0.552 0.790"], "intermediate 1": ["F 0.847 1.804 -0.803", "Si 0.950 0.197 -1.272", "F 0.776 0.696 -2.926", "Si 3.140 -0.586 -1.647", "Si -1.052 -1.045 -1.488", "O 2.130 0.202 1.211", "O 0.954 -0.304 0.508", "O -1.358 2.699 0.657", "O -2.896 -0.995 2.234", "O -0.862 0.588 2.049", "H 4.130 0.527 -1.591", "H 3.245 -1.181 -3.009", "H 3.578 -1.628 -0.679", "H -2.165 -0.132 -1.875", "H -0.887 -2.028 -2.596", "H -1.492 -1.804 -0.286", "H 2.499 -0.617 1.585", "H -0.144 0.161 1.437", "H -0.639 2.566 0.008", "H -2.179 2.650 0.140", "H -2.817 -1.706 1.576", "H -2.941 -1.449 3.091", "H -1.158 1.433 1.555", "H -1.657 -0.047 2.121"], "saddle 2": ["F -0.161 -0.507 1.586", "Si -0.046 0.867 0.540", "F -1.485 0.444 -0.191", "Si -0.236 2.319 2.398", "Si 0.485 2.535 -1.167", "O 1.390 0.286 -0.179", "O 2.065 -1.055 0.290", "O -0.926 -1.167 -2.520", "O -0.964 -3.082 0.936", "O 0.576 -2.679 -1.077", "H -1.375 1.965 3.290", "H -0.403 3.735 1.973", "H 1.014 2.239 3.206", "H 1.695 3.343 -0.837", "H -0.652 3.508 -1.227", "H 0.663 2.024 -2.558", "H -0.865 -2.178 1.299", "H 1.678 -1.171 1.181", "H -1.299 -0.544 -1.869", "H -0.448 -0.611 -3.156", "H -1.907 -3.174 0.723", "H 1.250 -2.074 -0.606", "H -0.075 -2.945 -0.327", "H 0.028 -2.080 -1.706"], "the products' complex": ["F 1.631 -1.443 -2.825", "Si 0.636 -0.935 -1.648", "F 1.620 0.015 -0.791", "Si -1.157 0.190 -2.628", "Si -0.657 -3.076 0.282", "O 0.300 -2.261 -0.796", "O 2.025 2.299 1.804", "O -0.144 2.878 0.221", "O -0.950 0.252 0.476", "O 0.750 -0.004 2.579", "H -1.134 -0.059 -4.092", "H -2.424 -0.331 -2.065", "H -1.034 1.645 -2.380", "H -0.256 -2.728 1.662", "H -0.442 -4.520 0.043", "H -2.078 -2.731 0.055", "H 1.295 0.797 2.373", "H 2.103 2.975 2.495", "H 1.290 2.610 1.218", "H 0.059 3.039 -0.713", "H -1.865 0.090 0.750", "H -0.520 1.965 0.245", "H -0.394 0.093 1.282", "H 1.345 -0.758 2.453"]}, "run_times": ["search by a learned potential (OrbMol-v2) plus a model of solvation (24 atoms): 764 s on 32 vCPUs (AMD EPYC).", "convergence of saddles, with the descents to their ends, by B3LYP-D4 in C-PCM water, in PySCF, 3 runs (24 atoms): 560 to 916 s each on 8 vCPUs (AMD EPYC).", "relaxation of the lowest candidates by B3LYP-D4 in C-PCM water, in PySCF, 3 runs (24 atoms): 353 to 360 s each on 8 vCPUs (AMD EPYC).", "vibrations by B3LYP-D4 in C-PCM water, in PySCF, 5 runs (24 atoms): 574 to 827 s each on 16 vCPUs (AMD EPYC, Intel Xeon).", "search by a learned potential (OrbMol-v2) plus a model of solvation, 3 runs (11 to 13 atoms): 17 to 121 s each on 16 vCPUs (AMD EPYC, Intel Xeon).", "relaxation of the lowest candidates by B3LYP-D4 in C-PCM water, in PySCF, 5 runs (3 to 13 atoms): 17 to 227 s each on 4 vCPUs (AMD EPYC).", "vibrations by B3LYP-D4 in C-PCM water, in PySCF, 5 runs (3 to 13 atoms): 7 to 282 s each on 4 vCPUs (AMD EPYC, Intel Xeon).", "search by a learned potential (OrbMol-v2) plus a model of solvation, 2 runs (3 to 4 atoms): 10 to 60 s each on 4 vCPUs (AMD EPYC).", "def2-TZVPD single points in PySCF, in four functionals in SMD water, and in ωB97M-V also in C-PCM and a vacuum, 10 runs (3 to 24 atoms): 18 to 1,056 s each on 4 vCPUs (AMD EPYC, Intel Xeon).", "ωB97M-V/def2-QZVPPD single point in SMD water, in PySCF, 5 runs (24 atoms): 180 to 235 s each on 16 vCPUs (AMD EPYC, Intel Xeon).", "ωB97M-V/def2-QZVPPD single point in SMD water, in PySCF, 2 runs (11 to 13 atoms): 65 to 87 s each on 4 vCPUs (AMD EPYC)."]}